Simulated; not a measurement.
{"material": "amorphous SiO₂/largely crystalline HfO₂ with an oxide layer of 75% Sn and 25% Ca", "family": "dipole layers between amorphous silica and largely crystalline hafnia", "design": {"dopant": "Ca", "codopant": "Sn", "share": 75}, "added_cations_1e14_per_cm2": {"Ca": 1.81, "Sn": 5.44}, "method": "Learned potentials made this structure. NEP89 quenched the two films, and PET-MAD relaxed them, and then, with every mass set to 25 u, melted the middle of the stack at 5000 K, held it at 3200 K for 4.5 ps, cooled it to 1400 K in 9 ps and then to 100 K, and relaxed it. r²SCAN at 500 eV (PAW, Γ point, dipole correction) then relaxed it for up to 12 steps, towards 0.12 eV/Å. Atoms tagged 0 stayed where the potentials put them, and those tagged 2 moved as one body. The undoped stacks' and crystalline oxides' values were calculated beforehand in the DFT code, with the same PAW files. A threshold shift is the vacuum step of a blank, which is the same stack with a layer of HfO₂, less this stack's.", "check_against_measurements": "This method missed its check: for six elements, differences between mean shifts were 0.32 V off, where 0.25 was allowed and predicting no change gives 0.44. That supports a large change's direction, and not its size. The other quantities are unchecked. No measured shift was compared for Ca. No measured shift was compared for Sn.", "limits": "There is no silicon channel, gate metal or fixed charge, and the layer was put at the interface by hand. The potentials have no explicit long-range electrostatics. PET-MAD's energies favour large dipoles more than r²SCAN's do, so it probably exaggerates differences between layers. The slab's free faces can set its gap. The melt's height is fixed by an assumed volume for each oxide, which the added thickness mostly repeats.", "note": "This is one small glass. Its step scatters from glass to glass by 0.6 to 1.2 V, depending on the layer, so only the mean of many is a prediction. A state's shares are as the DFT code divides it among the atoms, and another division would give other shares.", "zero_of_the_shifts": "The blank only adds HfO₂ to HfO₂, which should shift nothing, yet its vacuum step lies 0.26 ± 0.05 V from that of the stack with no layer, for an unknown cause. So the zero of these shifts is unsure by about that much, and those from the blank were mostly more negative than the measured ones. This layer's mean shift is negative from the blank and positive from the stack with no layer, so the calculation doesn't show which way it moves a threshold.", "threshold_shift_of_all_cells_V": {"mean": -0.205, "standard_error": 0.081, "cells": 120, "mean_from_the_stack_with_no_layer": 0.043}, "r2SCAN": {"vacuum_step_hafnia_less_silica_eV": -2.261, "slab_gap_eV": 2.817, "highest_filled_state_shares": {"O": 0.93, "Si": 0.04, "Hf": 0.0, "Ca": 0.02, "Sn": 0.01}, "lowest_empty_state_shares": {"O": 0.59, "Si": 0.03, "Hf": 0.05, "Ca": 0.02, "Sn": 0.32}, "threshold_shift_V": 0.585, "largest_force_left_eV_per_angstrom": 0.118, "dopants": {"Ca": {"effective_coordination_number": 4.22, "oxygen_bond_angstrom": 2.344, "share_of_its_oxygens_on_Si": 0.3, "share_of_its_oxygens_on_Hf": 0.5}, "Sn": {"effective_coordination_number": 4.67, "oxygen_bond_angstrom": 2.012, "share_of_its_oxygens_on_Si": 0.46, "share_of_its_oxygens_on_Hf": 0.42}}, "Si_O_Si_bridges": 40, "oxygens_on_one_Si": 16, "O_O_bonds": 0}, "structure_from_the_learned_potentials": {"cell_angstrom": [10.5, 10.5, 29.0], "elements": "O O O O Si O O Si Si Si O O Si O O O O Si Si O O O O O Si Si O Si O O O O O Si Si Si O Si Si Si Si O O O O O O Si O O O O O O O O O O Si Si Si O O Si O O Si O O O Si O O O Hf O O Hf O O O Hf O O Hf O Hf Hf O O O O Hf Hf Hf O O O Hf Hf O O O O O O O Hf Hf Hf Hf O O Hf Hf O O O O Hf O O Hf Hf O Hf O Hf O O O Hf O O O O O O Hf O O O O O O O O O Ca O O O Sn O O O Sn Ca Sn O O Sn O Sn O Sn", "tags": "0100101111100111011011101001101010000000011100100110101000010000011011102121121212222122211211122112222222111111122211111211211212121212222212111111111111111111111111", "positions_angstrom": [[6.782, 2.084, 7.35], [0.622, 5.368, 10.659], [2.41, 1.189, 8.148], [6.141, 0.869, 5.111], [0.77, 6.835, 11.367], [6.708, 7.78, 6.379], [5.722, 9.585, 19.575], [9.497, 2.124, 11.129], [9.942, 4.876, 9.623], [5.752, 0.593, 18.949], [2.612, 3.077, 12.035], [4.824, 8.987, 5.232], [7.979, 6.825, 6.797], [5.02, 2.067, 11.798], [7.428, 7.222, 15.091], [9.523, 3.39, 10.104], [10.348, 5.186, 8.033], [2.582, 0.344, 9.513], [8.761, 7.394, 9.726], [9.706, 1.882, 7.753], [1.654, 1.105, 10.545], [6.072, 7.467, 12.35], [8.634, 5.793, 9.968], [5.014, 4.557, 7.548], [5.32, 0.773, 10.902], [10.426, 5.354, 6.417], [1.465, 5.712, 5.965], [1.757, 1.689, 12.071], [2.151, 9.332, 9.156], [2.702, 5.34, 8.243], [0.198, 2.173, 12.223], [10.083, 3.88, 5.861], [8.059, 9.17, 12.894], [9.359, 0.531, 8.587], [7.016, 2.098, 5.738], [4.957, 0.007, 5.839], [5.346, 5.989, 5.289], [6.513, 0.741, 8.208], [1.21, 9.049, 7.871], [5.143, 7.518, 5.899], [9.977, 2.309, 6.207], [4.701, 6.171, 9.736], [7.597, 8.291, 10.401], [0.54, 7.011, 13.001], [9.336, 6.486, 5.922], [7.905, 10.429, 8.226], [4.024, 0.17, 10.176], [2.366, 6.455, 7.116], [0.948, 1.643, 5.872], [5.952, 10.019, 11.692], [6.27, 1.236, 9.699], [7.331, 5.355, 6.987], [2.319, 7.36, 11.21], [8.602, 1.874, 5.398], [4.024, 3.623, 9.862], [1.222, 7.476, 7.661], [6.362, 3.542, 5.338], [3.753, 7.246, 6.762], [2.174, 0.802, 6.552], [8.45, 7.65, 16.237], [5.979, 4.816, 6.267], [10.334, 9.829, 8.146], [5.356, 10.391, 7.437], [4.13, 4.898, 8.864], [1.809, 9.721, 6.524], [4.668, 4.692, 12.214], [4.097, 3.372, 11.494], [3.577, 0.885, 5.731], [9.493, 0.821, 10.152], [3.775, 7.118, 13.472], [6.965, 8.761, 11.805], [8.545, 7.534, 8.117], [7.601, 5.635, 22.063], [9.383, 4.436, 20.022], [2.349, 6.754, 22.359], [2.417, 6.933, 20.225], [9.086, 9.082, 15.975], [9.351, 1.503, 22.36], [2.234, 6.135, 16.458], [7.598, 8.161, 21.87], [9.451, 1.196, 16.448], [4.099, 4.171, 23.459], [4.091, 2.914, 21.876], [5.849, 8.127, 23.822], [2.348, 1.506, 22.361], [4.304, 1.231, 18.475], [5.851, 6.753, 22.354], [4.098, 9.42, 23.457], [2.352, 5.32, 23.889], [0.428, 9.814, 18.085], [0.655, 1.814, 18.39], [0.596, 8.161, 21.873], [7.477, 8.24, 19.736], [3.482, 7.795, 16.433], [3.963, 3.057, 19.697], [5.852, 5.319, 23.883], [0.597, 2.912, 21.878], [4.074, 6.737, 18.257], [2.31, 0.382, 18.422], [5.85, 1.503, 22.359], [9.35, 2.876, 23.831], [2.347, 8.127, 23.829], [5.849, 0.067, 23.886], [2.35, 0.069, 23.887], [4.099, 0.388, 22.067], [7.599, 2.911, 21.875], [10.414, 0.031, 14.0], [9.423, 5.817, 18.433], [7.585, 3.497, 19.782], [0.556, 3.206, 19.82], [3.991, 8.187, 19.722], [5.655, 4.177, 19.608], [7.939, 7.622, 17.829], [0.599, 9.416, 23.458], [7.6, 9.416, 23.456], [9.35, 0.066, 23.887], [1.536, 8.325, 15.378], [4.66, 8.842, 15.262], [5.841, 7.147, 20.236], [9.367, 0.765, 18.535], [9.19, 7.055, 20.158], [7.6, 0.386, 22.069], [2.254, 5.658, 18.491], [5.542, 4.965, 17.512], [9.348, 8.124, 23.825], [0.442, 8.519, 19.763], [0.521, 4.486, 18.081], [7.601, 4.169, 23.456], [6.087, 1.689, 20.14], [9.348, 5.318, 23.885], [3.445, 9.164, 17.895], [0.6, 4.168, 23.462], [2.378, 1.714, 20.18], [5.848, 2.879, 23.827], [1.9, 0.661, 16.4], [0.6, 0.385, 22.068], [0.601, 5.633, 22.069], [2.348, 2.878, 23.832], [9.351, 6.752, 22.356], [4.091, 8.163, 21.873], [9.376, 1.819, 20.276], [4.098, 5.637, 22.068], [5.035, 6.258, 16.002], [9.042, 9.613, 19.742], [7.134, 1.101, 14.682], [0.623, 7.052, 18.469], [8.27, 2.561, 18.167], [2.218, 9.507, 19.988], [0.877, 2.815, 16.164], [3.685, 4.098, 17.933], [10.197, 7.772, 10.481], [0.632, 4.411, 14.787], [0.776, 6.293, 14.982], [7.52, 5.09, 18.294], [9.607, 6.461, 16.301], [8.223, 1.833, 12.106], [7.428, 1.904, 16.408], [2.228, 8.972, 13.187], [4.136, 6.493, 11.608], [6.94, 0.472, 17.836], [6.129, 3.386, 16.525], [0.343, 10.007, 15.869], [2.309, 4.26, 20.033], [8.572, 0.47, 13.512], [2.377, 0.604, 13.026], [5.607, 7.355, 14.373]]}, "structure_after_r2SCAN": {"cell_angstrom": [10.5, 10.5, 29.0], "elements": "O O O O Si O O Si Si Si O O Si O O O O Si Si O O O O O Si Si O Si O O O O O Si Si Si O Si Si Si Si O O O O O O Si O O O O O O O O O O Si Si Si O O Si O O Si O O O Si O O O Hf O O Hf O O O Hf O O Hf O Hf Hf O O O O Hf Hf Hf O O O Hf Hf O O O O O O O Hf Hf Hf Hf O O Hf Hf O O O O Hf O O Hf Hf O Hf O Hf O O O Hf O O O O O O Hf O O O O O O O O O Ca O O O Sn O O O Sn Ca Sn O O Sn O Sn O Sn", "tags": "0100101111100111011011101001101010000000011100100110101000010000011011102121121212222122211211122112222222111111122211111211211212121212222212111111111111111111111111", "positions_angstrom": [[6.782, 2.084, 7.35], [0.478, 5.367, 10.645], [2.41, 1.189, 8.148], [6.141, 0.869, 5.111], [0.597, 6.847, 11.298], [6.708, 7.78, 6.379], [5.126, 9.745, 19.412], [9.378, 2.157, 11.097], [9.832, 4.868, 9.579], [5.163, 0.746, 18.775], [2.538, 3.084, 12.012], [4.824, 8.987, 5.232], [7.979, 6.825, 6.797], [4.981, 2.145, 11.805], [6.934, 7.336, 14.958], [9.386, 3.39, 10.039], [10.348, 5.186, 8.033], [2.554, 0.358, 9.52], [8.618, 7.376, 9.717], [9.706, 1.882, 7.753], [1.585, 1.093, 10.535], [5.706, 7.6, 12.278], [8.511, 5.772, 9.927], [5.014, 4.557, 7.548], [5.28, 0.862, 10.896], [10.426, 5.354, 6.417], [1.465, 5.712, 5.965], [1.629, 1.732, 12.043], [2.153, 9.341, 9.157], [2.702, 5.34, 8.243], [0.099, 2.283, 12.143], [10.083, 3.88, 5.861], [7.9, 9.091, 12.866], [9.359, 0.531, 8.587], [7.016, 2.098, 5.738], [4.957, 0.007, 5.839], [5.346, 5.989, 5.289], [6.513, 0.741, 8.208], [1.21, 9.049, 7.871], [5.143, 7.518, 5.899], [9.977, 2.309, 6.207], [4.659, 6.193, 9.723], [7.4, 8.217, 10.379], [0.319, 7.065, 12.914], [9.336, 6.486, 5.922], [7.905, 10.429, 8.226], [3.977, 0.211, 10.232], [2.366, 6.455, 7.116], [0.948, 1.643, 5.872], [5.958, 10.146, 11.708], [6.221, 1.276, 9.676], [7.331, 5.355, 6.987], [2.129, 7.383, 11.106], [8.602, 1.874, 5.398], [3.985, 3.632, 9.862], [1.222, 7.476, 7.661], [6.362, 3.542, 5.338], [3.753, 7.246, 6.762], [2.174, 0.802, 6.552], [7.963, 7.789, 16.081], [5.979, 4.816, 6.267], [10.334, 9.829, 8.146], [5.356, 10.391, 7.437], [4.13, 4.898, 8.864], [1.809, 9.721, 6.524], [4.507, 4.773, 12.21], [4.019, 3.418, 11.495], [3.577, 0.885, 5.731], [9.433, 0.82, 10.162], [3.404, 7.108, 13.367], [6.786, 8.751, 11.764], [8.545, 7.534, 8.117], [6.978, 5.828, 21.886], [8.781, 4.599, 19.847], [1.726, 6.947, 22.183], [1.787, 7.122, 20.056], [8.598, 9.212, 15.776], [8.728, 1.695, 22.184], [1.71, 6.221, 16.282], [6.976, 8.354, 21.694], [8.869, 1.312, 16.272], [3.476, 4.363, 23.283], [3.468, 3.106, 21.7], [5.227, 8.319, 23.646], [1.726, 1.698, 22.184], [3.706, 1.37, 18.335], [5.229, 6.945, 22.178], [3.476, 9.612, 23.28], [1.729, 5.513, 23.712], [-0.153, 9.945, 17.916], [0.054, 1.956, 18.23], [-0.026, 8.353, 21.696], [6.887, 8.406, 19.561], [2.942, 7.922, 16.291], [3.357, 3.214, 19.528], [5.23, 5.511, 23.706], [-0.025, 3.104, 21.701], [3.469, 6.861, 18.122], [1.733, 0.532, 18.282], [5.228, 1.696, 22.182], [8.728, 3.068, 23.654], [1.724, 8.32, 23.652], [5.227, 0.26, 23.709], [1.728, 0.262, 23.71], [3.476, 0.581, 21.89], [6.976, 3.103, 21.698], [10.041, 0.214, 13.897], [8.826, 5.962, 18.263], [7.0, 3.628, 19.588], [-0.047, 3.365, 19.64], [3.4, 8.331, 19.552], [5.062, 4.31, 19.427], [7.431, 7.769, 17.659], [-0.023, 9.609, 23.281], [6.978, 9.608, 23.279], [8.728, 0.258, 23.711], [1.069, 8.442, 15.261], [4.132, 8.963, 15.123], [5.243, 7.314, 20.063], [8.78, 0.921, 18.34], [8.587, 7.219, 19.992], [6.978, 0.579, 21.892], [1.656, 5.797, 18.333], [4.959, 5.035, 17.336], [8.726, 8.317, 23.649], [-0.145, 8.66, 19.585], [-0.071, 4.623, 17.914], [6.979, 4.362, 23.279], [5.515, 1.838, 19.958], [8.726, 5.511, 23.708], [2.858, 9.294, 17.748], [-0.022, 4.36, 23.285], [1.76, 1.895, 20.013], [5.226, 3.071, 23.65], [1.362, 0.809, 16.292], [-0.022, 0.577, 21.891], [-0.021, 5.826, 21.892], [1.726, 3.07, 23.656], [8.729, 6.944, 22.179], [3.468, 8.356, 21.696], [8.742, 1.999, 20.087], [3.476, 5.83, 21.891], [4.527, 6.397, 15.909], [8.434, 9.778, 19.555], [6.653, 1.126, 14.482], [0.035, 7.19, 18.298], [7.669, 2.699, 17.958], [1.603, 9.681, 19.838], [0.257, 2.901, 15.975], [3.079, 4.21, 17.771], [10.03, 7.795, 10.456], [-0.052, 4.507, 14.626], [0.27, 6.358, 14.843], [6.928, 5.225, 18.101], [9.098, 6.594, 16.14], [8.079, 1.901, 12.048], [6.843, 2.002, 16.192], [1.936, 9.035, 13.096], [3.931, 6.531, 11.52], [6.316, 0.607, 17.631], [5.544, 3.474, 16.33], [-0.119, 10.097, 15.729], [1.708, 4.431, 19.881], [8.167, 0.48, 13.416], [2.143, 0.646, 13.057], [5.129, 7.476, 14.293]]}, "run_times": ["melt and quench of 2 cells with the learned potential PET-MAD, 64 runs (166 atoms): 2,030 to 5,473 s each on 4 vCPUs (AMD EPYC, Intel Xeon).", "r²SCAN relaxation, 126 runs (166 atoms): 122 to 878 s each on 16 vCPUs (AMD EPYC, Intel Xeon).", "HSE06 single point, 4 runs (166 atoms): 543 to 712 s each on 16 vCPUs (AMD EPYC, Intel Xeon)."]}